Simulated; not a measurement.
{"formula": "La4AgGa2", "space_group": "R-3m", "property": "plasma frequency and Fermi velocity", "method": {"name": "r²SCAN", "program": "The DFT code and BoltzTraP2 26.3.1", "known_error": "In our tests on 28 metals, its plasma frequencies missed the measured ones by 13% in the median and were mostly too high, most of all in the magnets Fe and FeSn, at 1.7 and 2.6 times the measured."}, "notes": ["BoltzTraP2 interpolated the bands from 290 irreducible k-points. The sums over the Fermi surface are at 300 K, without spin–orbit coupling. The plasma frequency is Drude's, unscreened. All electrons are taken to have one mean free path λ, which isn't calculated. Correlations that make electrons heavier are left out.", "These are the figures of the magnetic order that is given, and can change much with that order."], "caution": "The crystal's structure or ground state is in some doubt; see the notes after the results.", "structure": {"cell": {"a": 5.324, "c": 25.589}, "sites": [["La", "6c", 0, 0, 0.1279], ["La", "6c", 0, 0, 0.3798], ["Ag", "3a", 0, 0, 0], ["Ga", "6c", 0, 0, 0.2505]], "relaxed_in": "r²SCAN", "starting_structure": "a calculated one from the Alexandria database"}, "values": {"plasma_frequency_eV": 2.3, "rms_fermi_velocity_1e5_m_per_s": 2.42, "resistivity_times_mean_free_path_1e-16_ohm_m2": 24.6, "lowest_plasma_frequency_eV": 2.19, "highest_plasma_frequency_eV": 2.35, "resistivity_times_mean_free_path_along_best_axis_1e-16_ohm_m2": 23.1, "resistivity_times_mean_free_path_along_worst_axis_1e-16_ohm_m2": 28.4, "spin_polarisation_of_current_percent": 31}, "ground_state": {"method": "r²SCAN", "program": "dft", "energy_above_hull_meV_per_atom": 73, "magnetic_order": "ferromagnetic", "kind_of_order_is_decided_in_this_method": false}, "notes_on_the_results": {"notes": ["The plasma frequency is 2.35 eV in the ab plane and 2.19 along c, with a root mean square of 2.30.", "The resistivity times λ is 23.1 × 10⁻¹⁶ Ω m² in the ab plane and 28.4 along c, with a harmonic mean of 24.6.", "The mean plasma frequency is 1.86 eV for the majority spin and 1.36 eV for the minority spin, which add in squares. In these sums the two spins have 0.58 and 0.45 states per eV and atom, with root-mean-square velocities of 2.60 and 2.16 × 10⁵ m/s. With one relaxation time, the current's spin polarisation is 31%, in favour of the majority spin.", "The remaining notes are on the crystal's structure and ground state.", "The magnetic order is undecided, since the lowest states are too close to rank with confidence. DFT often gives a metal weak moments that the real one lacks, so this one's may not be real."]}, "run_times": {"this_property": ["r²SCAN single point with band energies, 5 runs (7 atoms, 500 k-points, spin-polarised): from 14 s (bands at 132 k-points) to 37 s (bands at 320 k-points) on 16 vCPUs (AMD EPYC), summing to 2.0 min.", "BoltzTraP2, band interpolation and Boltzmann transport, 3 runs (7 atoms, 11 bands): from 3 s (48 irreducible k-points) to 4 s (290 irreducible k-points) on 4 vCPUs (AMD EPYC), summing to 10 s.", "Together these used 33 vCPU-minutes."]}}